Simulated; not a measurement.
{"formula": "Ba2MgFe2B2P4O18", "space_group": "P1", "property": "orbital make-up of the electronic states", "method": {"name": "r²SCAN+U (U = 2.5 eV on Fe), with Löwdin's projections of the states", "program": "our DFT code", "known_error": "In our tests on eleven compounds of Cr to Ni, VASP's U, which acts on other orbitals than our DFT code's, gave the d states 1 to 9 points more of the valence edge, in one made the lowest empty state another band's, and moved the d states' centre up by up to 0.4 eV and the anion's p down by up to 0.6 in the five where those were compared, while another choice of orbitals often changes a share by 10 to 60% of itself."}, "notes": ["Our DFT code projects the states on free atoms' orbitals, made orthogonal by Löwdin's method, and our own script averages over energy, so counts and shares are approximate.", "A shell's centre is the mean energy of the middle 80% of its filled states, over all its element's atoms, and its marks are the means around their 10% and 90% points. Its count includes its share of the bonds, so a formally empty shell has one too.", "Energies are from the valence-band top, and states are counted down to −12 eV, or −17 for Ba 5p. A shell may have gaps between its marks, so its centre is a mean and needn't be a level. Weight in a distant band can pull a mark far out, and the centre too.", "The U lowers the filled states of the shell that it acts on and raises the empty ones, so these figures depend on its size.", "The shares of the highest filled and the lowest empty state are means over any states that are degenerate with them. Those within 0.3 eV can differ, since a flatter band nearby can outweigh that state.", "The rest of the states lies in shells that aren't named, such as most elements' outer s, or in no orbital, as between the atoms. Most metals' empty p shells aren't projected on, so their neighbours' counts and shares take in part of that weight.", "The empty d shell of Ba is projected on for the shares, and not for the counts.", "The d shell of Ba is wide enough to take in part of the neighbours' states, so its weight in the filled states can be too high.", "These states are calculated without spin–orbit coupling, which would split Ba 5p.", "The remaining notes are on the crystal's structure and ground state.", "In our tests on oxides, the gap in r²SCAN with a U missed measured ones by 0.5 eV on average, and was about as often too wide as too narrow.", "r²SCAN+U can choose the wrong magnetic order, or give one to a crystal that really has none."], "caution": "Some of these results are doubtful; see the notes after them.", "values": {"filled_shells": {"Ba 5p": {"electrons_per_atom": 6.0, "centre_eV": -12.31, "lower_mark_eV": -12.5, "upper_mark_eV": -10.9}, "Fe 3d": {"electrons_per_atom": 6.1, "centre_eV": -3.38, "lower_mark_eV": -6.2, "upper_mark_eV": -0.4}, "B 2p": {"electrons_per_atom": 1.1, "centre_eV": -7.98, "lower_mark_eV": -10.8, "upper_mark_eV": -4.6}, "P 3p": {"electrons_per_atom": 1.1, "centre_eV": -7.17, "lower_mark_eV": -9.5, "upper_mark_eV": -4.5}, "O 2p": {"electrons_per_atom": 5.1, "centre_eV": -4.79, "lower_mark_eV": -8.5, "upper_mark_eV": -2.5}}, "shares_within_0.3_eV_of_the_valence_band_top_percent": {"Fe 3d": 92, "O 2p": 6, "the rest": 1}, "shares_within_0.3_eV_of_the_conduction_band_bottom_percent": {"Fe 3d": 94, "O 2p": 3, "the rest": 2}, "shares_of_the_highest_filled_state_percent": {"Fe 3d": 91, "O 2p": 8, "the rest": 1}, "shares_of_the_lowest_empty_state_percent": {"Fe 3d": 94, "O 2p": 3, "the rest": 2}}, "structure": {"cell": {"a": 5.329, "b": 8.154, "c": 8.214, "alpha": 89.59, "beta": 87.66, "gamma": 80.48}, "sites": [["Ba", "1a", 0, 0, 0], ["Ba", "1a", 0.4444, 0.2388, 0.6248], ["Mg", "1a", 0.4607, 0.3186, 0.102], ["Fe", "1a", 0.2207, 0.6213, 0.3102], ["Fe", "1a", 0.9804, 0.9219, 0.52], ["B", "1a", 0.6078, 0.6641, 0.0547], ["B", "1a", 0.8362, 0.5755, 0.5726], ["P", "1a", 0.4982, 0.9347, 0.2516], ["P", "1a", 0.5194, 0.8225, 0.7483], ["P", "1a", 0.9257, 0.4184, 0.8805], ["P", "1a", 0.9403, 0.3085, 0.3673], ["O", "1a", 0.174, 0.3156, 0.9337], ["O", "1a", 0.1976, 0.3664, 0.3227], ["O", "1a", 0.2402, 0.8741, 0.2873], ["O", "1a", 0.274, 0.9292, 0.6962], ["O", "1a", 0.4566, 0.5595, 0.1284], ["O", "1a", 0.4553, 0.0712, 0.1212], ["O", "1a", 0.4573, 0.7682, 0.9256], ["O", "1a", 0.5909, 0.6614, 0.6452], ["O", "1a", 0.6142, 0.987, 0.4029], ["O", "1a", 0.6896, 0.7868, 0.1701], ["O", "1a", 0.7108, 0.3147, 0.889], ["O", "1a", 0.7354, 0.9251, 0.7432], ["O", "1a", 0.7555, 0.4555, 0.455], ["O", "1a", 0.8093, 0.2576, 0.2219], ["O", "1a", 0.855, 0.5811, 0.9803], ["O", "1a", 0.9844, 0.4689, 0.701], ["O", "1a", 0.9907, 0.1713, 0.4977], ["O", "1a", 0.9929, 0.6785, 0.4988]], "relaxed_in": "r²SCAN+U (U = 2.5 eV on Fe)", "starting_structure": "a calculated one from the Materials Project"}, "ground_state": {"method": "r²SCAN+U", "program": "our DFT code", "energy_above_hull_meV_per_atom": 10, "magnetic_order": "ferrimagnetic"}, "notes_on_the_results": {"notes": ["What a shell has below the lowest energy that is counted, as in the 2s bands of N, O and F, is left out, so its count can be short. That limit may run through a band here, so the marks and centres of B 2p may depend on it.", "The highest energy at which Ba 5p holds most of the states is −12.13 eV, and the next band begins 0.25 eV above that.", "The remaining notes are on the crystal's structure and ground state.", "The electrons with a U may settle in several states, and this is the lowest that a search found in this cell."]}, "run_times": {"this_property": ["Our DFT code, r²SCAN+U single point with density of states, 2 runs (29 atoms, 45 k-points, 539-point k-mesh for the density of states, spin-polarised): 8.8 to 9.4 min each on 16 vCPUs (AMD EPYC).", "Of these, the runs added for the analysis of the shells (methods run: r²SCAN+U) used 2.3 vCPU-hours.", "Of these, the runs added for the analysis of the band edges (methods run: r²SCAN+U) used 2.5 vCPU-hours.", "A calculation may also rest on runs that weren't added for it."]}}